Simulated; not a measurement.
{"material": "amorphous Sb₂₉Ge₂₃S₂₄Se₂₄", "nominal_atomic_percent": {"Ge": 23.0, "S": 24.0, "Sb": 29.0, "Se": 24.0}, "how_its_cells_were_made": "A learned potential (a NEP) cooled 6 melts of about 100 atoms (starting temperature 1200 K) at 0.7 K/ps, under 0.3 GPa, and another, PET-MAD, annealed them. VASP, in r²SCAN+rVV10 without spin, then relaxed each glass's atoms and volume at 0 K. The melts were cooled under a load, which was chosen to bring six trial glasses near their measured densities. So fast a quench leaves more disorder than a real glass has, and the composition may really crystallise or unmix.", "cell": "Number 2 of 6. One cell's values scatter about the glass's.", "atoms_in_the_cell": {"Ge": 24, "S": 25, "Sb": 30, "Se": 25}, "structure": {"method": "A learned potential's quench, last relaxed in r²SCAN+rVV10 by our DFT code.", "cubic_cell_side_angstrom": 14.39, "positions_angstrom": {"Ge": [[11.35, 0.75, 8.85], [13.28, 3.84, 7.83], [0.5, 12.58, 1.64], [6.81, 6.46, 4.87], [1.71, 13.72, 3.54], [5.94, 13.05, 10.33], [1.84, 8.96, 6.01], [3.25, 6.92, 3.42], [6.89, 3.77, 4.61], [9.93, 8.91, 4.59], [12.31, 13.65, 4.57], [2.36, 13.28, 10.64], [3.27, 4.58, 1.2], [8.53, 11.81, 3.18], [12.43, 9.36, 10.71], [3.51, 10.36, 8.93], [1.95, 4.45, 6.46], [6.17, 2.67, 1.17], [10.15, 5.08, 4.82], [0.86, 3.0, 9.15], [13.77, 1.27, 11.63], [4.9, 1.69, 5.59], [5.84, 13.68, 2.5], [2.89, 1.57, 8.71]], "S": [[8.86, 3.77, 3.46], [7.37, 0.58, 3.51], [0.74, 10.3, 4.38], [2.79, 1.31, 2.88], [5.61, 11.21, 9.09], [12.06, 12.82, 2.58], [3.86, 8.2, 8.94], [2.03, 13.84, 8.56], [11.98, 8.22, 5.11], [13.44, 0.4, 9.58], [9.76, 9.97, 2.64], [3.87, 8.89, 4.6], [7.92, 3.16, 6.8], [4.76, 13.86, 6.23], [8.92, 6.99, 3.9], [14.29, 7.46, 0.4], [10.45, 0.57, 4.68], [1.09, 3.87, 0.46], [14.18, 4.65, 5.84], [6.95, 11.92, 1.51], [0.54, 3.19, 11.35], [2.49, 10.96, 7.06], [4.29, 14.18, 11.35], [12.25, 5.62, 8.71], [5.51, 0.44, 0.57]], "Sb": [[11.89, 10.38, 13.82], [13.93, 7.39, 8.39], [5.23, 5.12, 11.01], [5.92, 9.15, 2.05], [7.5, 2.27, 11.51], [7.1, 11.33, 5.43], [8.1, 5.36, 7.92], [9.22, 4.35, 10.41], [5.04, 9.65, 12.73], [4.1, 12.54, 4.28], [0.37, 5.57, 13.22], [5.87, 2.35, 8.22], [11.96, 4.8, 12.6], [0.0, 6.46, 2.64], [11.8, 1.93, 13.41], [9.63, 12.45, 11.54], [3.32, 9.04, 0.63], [13.34, 9.14, 3.23], [5.86, 8.66, 6.11], [0.15, 2.46, 2.75], [7.7, 6.49, 11.56], [10.64, 6.45, 0.17], [8.5, 13.99, 6.25], [9.68, 14.14, 2.44], [2.84, 0.73, 0.39], [3.52, 7.47, 11.39], [7.85, 5.61, 14.29], [10.49, 12.77, 7.9], [10.07, 0.98, 11.24], [11.71, 5.3, 2.59]], "Se": [[5.53, 5.37, 8.36], [3.69, 5.18, 5.12], [2.42, 2.07, 6.32], [4.62, 3.46, 13.8], [14.31, 7.92, 10.94], [11.97, 2.79, 2.17], [0.93, 13.99, 12.43], [11.41, 2.51, 7.21], [14.27, 0.61, 4.89], [7.18, 12.64, 12.32], [5.62, 6.5, 2.68], [2.25, 10.93, 10.88], [10.22, 12.32, 14.05], [12.04, 9.27, 8.42], [7.32, 0.01, 8.87], [10.57, 8.84, 12.11], [2.91, 12.55, 0.8], [3.79, 6.61, 14.2], [14.36, 0.56, 0.9], [2.0, 5.14, 8.75], [7.14, 8.73, 14.15], [9.06, 9.92, 6.52], [13.02, 11.43, 11.71], [8.3, 2.9, 14.01], [12.48, 12.17, 6.4]]}}, "density": {"method": "The volume that VASP's r²SCAN+rVV10 gave after the learned potential's quench.", "known_error": "It was about 4% under the measured density in 32 chalcogenide glasses and films.", "g_per_cm3": 4.55}, "thermal_conductivity": {"method": "Calculated by the harmonic theory of Allen and Feldman, in r²SCAN+rVV10 without spin, by our plane-wave PAW DFT code. That relaxed the cell's atoms again at its volume, to 0.003 eV/Å, and found its force constants by perturbation theory, at 300 eV and Γ. They were interpolated to 4×4×4 wavevectors, with the long-ranged forces of the Born charges. A mode's diffusivity sums its couplings to the others by the heat flux, and we gave that sum's delta function a Gaussian's standard deviation of 0.41 meV, which is four spacings of the lower half of the modes. The modes have Bose–Einstein statistics, and the structure is frozen at every temperature. Anharmonicity, the long free paths of sound waves, any electrons' heat and a film's interfaces are left out.", "known_error": "It usually reads low, and it failed its check on changes. For about 35 chalcogenide glasses and films at room temperature, it gave a median of about 0.75 of the measured value, and 0.6 to 1.15 for eight in ten. Most bulk selenides read about 0.7, as did Ge₂Sb₂Te₅, the best-measured film, while one laboratory's films and two Te-rich glasses mostly read high. It followed the changes among bulk Ge–Ga–Se glasses, but among like tellurides it did worse than assuming none. Other temperatures are unchecked, and many such glasses soften or crystallise below 600 K.", "at_300_k_w_per_m_k": 0.164, "along_x_y_and_z_at_300_k_w_per_m_k": [0.184, 0.161, 0.146], "by_temperature_w_per_m_k": {"100 K": 0.145, "150 K": 0.155, "200 K": 0.16, "250 K": 0.162, "300 K": 0.164, "400 K": 0.165, "500 K": 0.166, "600 K": 0.166}}, "dielectric_response": {"method": "Perturbation theory in r²SCAN+rVV10 by our DFT code, on one shifted k-point, with the ions' part from the harmonic modes at Γ. One soft mode can dominate that part in a cell.", "known_error": "These weren't checked against measurements, and defect levels in a quenched cell's gap can inflate them. In 99 chalcogenide cells the electronic constant was a median 6% above that of a method in VASP, and the static one 9%. In this cell, the program warned that the k-points may be too few for this response.", "electronic_dielectric_constant": 11.0, "static_dielectric_constant": 19.6, "mean_born_charges_e": {"Ge": 2.17, "S": -2.21, "Sb": 1.66, "Se": -1.87}}, "run_times": ["r²SCAN+rVV10 relaxation, perturbation theory with a field and Allen–Feldman sums in our DFT code (104 atoms): 1,057 s on 16 vCPUs (AMD EPYC)."]}